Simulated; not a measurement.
{"formula": "MgHgS2", "space_group": "R3m", "property": "relaxed structure and formation energy", "method": {"name": "r²SCAN", "program": "dft", "known_error": "On compounds other than oxides and halides in our tests, it missed measured formation enthalpies by 0.06 eV per atom and volumes by 1.6% on average. Its competing phases and elements may have used any of our builds. Put on one zero, their energies agreed within 0.13 meV per atom in nine of ten, but about one magnetic run in fifty ended in another state."}, "notes": ["A learned potential took the relaxation's first steps, and DFT finished it. No distortion of lower symmetry was looked for, except any that an order of spins or orbitals brings, so the crystal may be unstable against one.", "The values with spin–orbit coupling rest on a further run, with no atom moved. All the others leave it out.", "The hull is built from a list of measured and predicted phases of these elements, in the same method. Most of those were relaxed by a learned potential and then loosely by DFT, which in a few left the potential's cell as it was.", "A label such as S1 counts that element's sites, in the structure's order.", "The formation energy is relative to hcp Mg, solid Hg and orthorhombic S₈."], "caution": "Some of these results are doubtful; see the notes after them.", "values": {"formation_energy_eV_per_atom": -0.919, "energy_above_hull_meV_per_atom": 40, "cohesive_energy_eV_per_atom": 2.94, "band_gap_eV": 1.13, "gap_is_direct": true, "least_direct_gap_eV": 1.13, "density_g_per_cm3": 4.94, "volume_Å3_per_atom": 24.3, "magnetic_order": "none", "formation_energy_with_spin_orbit_eV_per_atom": -0.927, "band_gap_with_spin_orbit_eV": 1.1, "least_direct_gap_with_spin_orbit_eV": 1.1, "dimensions_of_bonding": 3, "is_polar": true, "nearest_neighbours_Å": {"Mg–S": 2.45, "Hg–S": 2.55}, "neighbours": {"Mg": "4 S (1 at 2.45 and 3 at 2.47 Å) [MgS₄ tetrahedron]", "Hg": "4 S (3 at 2.55 and 1 at 2.56 Å) [HgS₄ tetrahedron]", "S1": "3 Mg at 2.47 Å and 1 Hg at 2.56 Å", "S2": "1 Mg at 2.45 Å and 3 Hg at 2.55 Å"}, "lowest_mixture_of_other_formulas": [{"formula": "HgS", "space_group": "P3_221", "share_of_atoms": 0.5, "formation_energy_eV_per_atom": -0.24, "structure_is_from": "the Materials Project"}, {"formula": "MgS", "space_group": "Fm-3m", "share_of_atoms": 0.5, "formation_energy_eV_per_atom": -1.677, "structure_is_from": "the Materials Project"}], "energy_above_that_mixture_meV_per_atom": 40}, "structure": {"cell": {"a": 4.107, "c": 19.958}, "sites": [["Mg", "3a", 0, 0, 0], ["Hg", "3a", 0, 0, 0.4967], ["S", "3a", 0, 0, 0.3685], ["S", "3a", 0, 0, 0.8772]], "relaxed_in": "r²SCAN", "before_relaxation": {"source": "a calculated one from the Alexandria database", "space_group": "R3m", "cell": {"a": 4.145, "c": 20.104}, "sites": [["Mg", "3a", 0, 0, 0], ["Hg", "3a", 0, 0, 0.4966], ["S", "3a", 0, 0, 0.3679], ["S", "3a", 0, 0, 0.8773]]}}, "notes_on_the_results": {"notes": ["Through its 4 S, Mg shares corners with 6 Mg (Mg–S–Mg 112°) and 6 Hg. Through its 4 S, Hg shares corners with 6 Mg and 6 Hg (Hg–S–Hg 107°).", "Another structure of this formula, one from Alexandria in space group Pna2_1, lies 5 meV per atom below the crystal. That structure has a formation energy of −0.924 eV per atom and 24.4 Å³ per atom, and is listed with 16 atoms in its primitive cell. On its own mesh of k-points, that structure's gap is 1.8 eV in r²SCAN.", "No moments survive from a start with parallel spins.", "The band gap is direct, at Γ.", "Without spin–orbit coupling, a narrow gap in r²SCAN of a compound of Sb, Te, Hg or Tl can be too wide as well as too narrow."]}, "run_times": {"relaxation_and_ground_state": ["The learned potential PET-MAD, first guess at the structure, which DFT may not use (4 atoms): 13 s on 4 vCPUs (AMD EPYC).", "r²SCAN single point, 3 runs (4 atoms): from 4 s (64 k-points) to 8 s (500 k-points) on 4 vCPUs (AMD EPYC), summing to 19 s.", "r²SCAN relaxation (4 atoms, 108 k-points, 4 steps): 6 s on 4 vCPUs (AMD EPYC).", "r²SCAN single point with band energies, 2 runs (4 atoms, 108 k-points): 5 s (bands at 3 k-points) and 8 s (bands at 68 k-points) on 4 vCPUs (AMD EPYC).", "r²SCAN+SOC single point with band energies (4 atoms, 64 k-points, bands at 7 k-points): 7 s on 4 vCPUs (AMD EPYC).", "Together these used 3.9 vCPU-minutes."]}}